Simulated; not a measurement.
{"series": "N2H4* + I* → NH2NH* + HI* on Mo(110)", "what_changes": "the layer that covers the face", "about": "These values are gathered from the members' own records, and the series may have further members that aren't given here. A pair of members is compared in the methods that have both. The methods disagree on it if two put it in opposite orders, each by more than any stated margin, and it's otherwise too close to tell if one is within that margin. Signs are counted likewise. A percentage is null where the mean size is within the margin. Agreement between methods doesn't show that they're right.", "quantities": [{"quantity": "the top above the reactants, in eV", "methods_and_checks": ["Plane-wave PAW DFT. rev-vdW-DF2 made the structures and vibrations, from starts that learned potentials proposed, and r²SCAN+rVV10, optB88-vdW and RPBE are single points on those structures. optB88-vdW is close kin to rev-vdW-DF2, so their agreement shows little. RPBE has no dispersion, so it binds large fragments too weakly, to the slab and to each other. A star marks what is adsorbed. Energies are electronic, with no zero-point energy unless they say so. PET-MAD ran with D3 dispersion. A covered cell keeps its whole layer, and no barrier to getting through that is counted. Against 15 barriers of small molecules on Ru, Rh, Ir and NiAl, derived from measurements (three are those of functionals that match molecular beams, one of them RPBE), the mean absolute error was 0.41 eV (46% of the mean size) in rev-vdW-DF2, 0.50 (55%) in r²SCAN+rVV10, 0.35 (39%) in optB88-vdW and 0.16 (18%) in RPBE. On average rev-vdW-DF2 put the 7 from the gas 0.56 eV (77%) too low, the 5 splittings on the surface 0.29 eV (31%) too low and the 3 recombinations 0.28 eV (22%) too high. In rev-vdW-DF2, 29 differences between them of over 0.2 eV (0.87 on average) were 58% off, and 86% had the right sign. So rev-vdW-DF2 missed our pass mark (0.2 eV and 25%, with differences under 50% off and 85% right in sign). RPBE met it. Trends between faces are barely tested. No measured case had a halogen, a precursor or a large ligand, or was on Mo or a silicide. That check is of clean faces. Among spectators only two values were checked, water's binding among O on Ru and CO's barrier to burning among O on Rh (with 0.44 of a layer, against the measured 0.5), and the mean absolute error was 0.18 eV (20% of the mean size) in rev-vdW-DF2, 0.33 (37%) in r²SCAN+rVV10, 0.18 (21%) in optB88-vdW and 0.27 (30%) in RPBE. These are too few for a pass."], "members": [{"member": "none", "r²SCAN+rVV10": 2.23, "optB88-vdW": 2.02, "RPBE": 2.09}, {"member": "I*, 6 in the cell, or 5.3 a nm²", "note": "Its own record lists doubts. ", "rev-vdW-DF2": 1.73, "r²SCAN+rVV10": 1.9, "optB88-vdW": 1.68, "RPBE": 1.3}]}]}